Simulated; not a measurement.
{"material": "A free film of tetragonal (P4₂/nmc) ZrO2 with (101) faces, 5 layers of cations thick, at its crystal's own lattice, with 1 × (NH3 taken up) on each face of the cell", "series": ["A free film of tetragonal (P4₂/nmc) ZrO2 with (101) faces, 5 layers of cations thick, at its crystal's own lattice, with both faces ended alike. What changes is the ending.", "A free film of a compound in the phase tetragonal (P4₂/nmc) with (101) faces, 5 layers of cations thick, at its crystal's own lattice, with 1 × (NH3 taken up) on each face of the cell. What changes is the compound.", "A free film of ZrO2 with faces that come from the fluorite cube's {111}, 5 layers of cations thick, at its crystal's own lattice, with 1 × (NH3 taken up) on each face of the cell. What changes is the phase and its face.", "A free film of tetragonal (P4₂/nmc) ZrO2 with (101) faces, 5 layers of cations thick, at its crystal's own lattice, with n × (NH3 taken up) on each face of the cell. What changes is the number n."], "method": "Plane-wave PAW DFT in VASP 6.6.1, with static nuclei and a 600 eV cutoff, on a neutral periodic film of Zr20O40H6N2 with 14 Å of vacuum and a dipole correction. It was cut from the crystal's r²SCAN+rVV10 structure (indexed on a cell of 3.595, 3.595 and 5.204 Å at 90.0°, 90.0° and 90.0°), with a face of 7.189 × 7.275 Å at 60.4°. Energies are on a 1×2 k-mesh that is shifted off Γ. Levels are on a 2×2 one with Γ, which can miss a band's edge, and so are HSE06's energies, as differences from r²SCAN+rVV10's. One-shot HSE06 is HSE06's energy and levels on r²SCAN+rVV10's orbitals, without self-consistency. There is no vibrational energy, substrate or electrode. The learned potential PET-MAD, with an electrostatic term of ours, relaxed 483 arrangements of a face on 1 cut of the crystal, with the inside held, and then 48 whole films. It also relaxed 1 start made from the forms that like films take at another thickness or strain, in a smaller cell or in a like compound. With steps from PET-MAD, r²SCAN+rVV10 relaxed 4 structures, and this is the lowest that keeps the phase. The others ended +0.01, +0.25 and +0.29 eV from it. No larger cell was searched, and no other phase unless this film or a like one fell into it. Every atom was free, with no symmetry. The other functionals' values are single points on that structure and on its crystal's. By our own marks, a film keeps its phase if at most a twentieth of its middle layers' bonds break, as few are new, and as vectors they lie within 0.3 Å of the crystal's on average, and keep 40% of the differences between their lengths. A bond that moves by over 1.2 Å counts as broken.", "known_errors": ["r²SCAN+rVV10's adsorption energies of water, with no vibrations, against 10 heats measured on oxides' powders: 39% off on average (our mark is 25%), and 10 are too large in size; the changes between them are 59% off (mark 50%), and 26 of 33 go the right way. This missed our marks.", "r²SCAN+rVV10's adsorption energies of water and ammonia, with no vibrations, against 6 from thermal desorption off single faces of TiO2 and MgO: 24% off on average (our mark is 25%), and 5 are too large in size; the changes between them are 40% off (mark 50%), and 6 of 6 go the right way. This met our marks.", "r²SCAN+rVV10's surface energies with water, against 7 measured on powders: 62% off on average (our mark is 25%), and 0 are too large in size; the changes between them are 92% off (mark 50%), and 13 of 17 go the right way. This missed our marks.", "The crystals' ionisation energies in HSE06, one-shot or self-consistent, against 9 from photoemission on oxides and GaN: 7% off on average (our mark is 10%), and 3 are too large in size; the changes between them are 71% off (mark 50%), and 24 of 27 go the right way. This missed our marks.", "A search with twice the effort, from another seed, found a lower form, by over 0.02 J/m², in 3 of 34 films with an ending or moved ions that keep their phase. The largest gain was 0.09 J/m², or 8% of their mean surface energy.", "The records give the forms so found, but a film with no such start may have missed as much.", "With hydrogen on the faces, the levels depend on which of several nearly tied arrangements is lowest. In 33 of our first 94 watered films with several forms, those within 0.1 eV of each other differed by over 0.5 eV in the vacuum's step, and by up to 1.9 eV, or 30% of an ionisation energy.", "In PBEsol, Quantum ESPRESSO's energies for each area differ from VASP's by 1.1% on average, in 82 of our bare films.", "On average over the 319 of our bare ZrO2 films that had both, one-shot HSE06 differs from self-consistent HSE06 by 0.2% in the energy for each area, +0.05 eV (+0.6%) in the ionisation energy and +0.12 eV (+2.4%) in the gap."], "thickness_at_the_crystal's_density_nm": 1.48, "r²SCAN+rVV10_phase": "Of the 64 bonds that its middle has as cut, it has broken 0, and it has made 0 new. As vectors they lie 0.06 Å from the crystal's, and have 97% of the differences between their lengths. The coordination there is 6.7. So it keeps its phase.", "energies": {"about": "The film's energy over that of its crystal and the gases, for the area of its two faces, so it's their mean. The cell takes up 2 NH3, as free molecules at 0 K.", "surface_energy_J_per_m2": {"r²SCAN+rVV10": 1.0, "r²SCAN": 0.821, "PBEsol": 0.756, "LDA": 0.873, "one-shot HSE06": 0.77, "spread_as_percent_of_the_main_value": 24}, "the_compound's_usual_phase": "monoclinic (P2₁/c)", "the_film's_energy_over_that_phase's_crystal_and_the_gases_meV_per_cation": {"r²SCAN+rVV10": 344.6, "r²SCAN": 312.7, "PBEsol": 293.3, "LDA": 302.4, "one-shot HSE06": 315.1}, "its_own_crystal's_part_of_that_meV_per_cation": {"r²SCAN+rVV10": 60.9, "r²SCAN": 79.8, "PBEsol": 78.7, "LDA": 54.7, "one-shot HSE06": 96.6}, "coverage": "2.20 × (NH3 taken up) per nm²", "energy_of_the_change_from_the_bare_film_eV": {"for": "each (NH3 taken up)", "r²SCAN+rVV10": -1.309, "r²SCAN": -1.187, "PBEsol": -1.234, "LDA": -1.527, "one-shot HSE06": -1.106, "methods_agree_on_the_sign": "yes"}}, "r²SCAN+rVV10_stress": {"about": "The film's stress beyond its crystal's, as the mean of its two faces. It's positive where a face would shrink, and x is along the cell's first axis.", "surface_stress_N_per_m": {"xx": 3.43, "yy": 2.96, "xy": 1.62}}, "levels_eV": {"the_top's_vacuum_over_the_bottom's": {"r²SCAN+rVV10": 0.01, "r²SCAN": 0.01, "PBEsol": 0.01, "LDA": 0.01}, "about_the_edges": "Against the vacuum beside each face. The film's own edges are its last filled and first empty levels, wherever in the film they lie. The crystal's edges are those of the bulk, placed by the mean potential at the middle layers' cations, so they leave out surface states and confinement.", "the_film's_own_edges": {"r²SCAN+rVV10": {"top": {"ionisation_energy": 5.73, "electron_affinity": 1.41}, "bottom": {"ionisation_energy": 5.72, "electron_affinity": 1.41}, "gap": 4.32}, "one-shot HSE06": {"top": {"ionisation_energy": 6.47, "electron_affinity": 0.93}, "bottom": {"ionisation_energy": 6.46, "electron_affinity": 0.92}, "gap": 5.54}}, "the_crystal's_edges": {"r²SCAN+rVV10": {"top": {"ionisation_energy": 6.14, "electron_affinity": 1.56}, "bottom": {"ionisation_energy": 6.14, "electron_affinity": 1.55}, "gap": 4.59}, "one-shot HSE06": {"top": {"ionisation_energy": 6.86, "electron_affinity": 1.07}, "bottom": {"ionisation_energy": 6.85, "electron_affinity": 1.06}, "gap": 5.79}}, "change_in_the_crystal's_ionisation_energy_from_the_bare_film_as_the_faces'_mean": {"r²SCAN+rVV10": -1.44, "one-shot HSE06": -1.44, "methods_agree_on_the_sign": "yes"}}, "r²SCAN+rVV10_structure": {"about": "Coordinations are Hoppe's effective ones, with their weighted bond lengths. An anion's charge is Bader's, with its hydrogens'. A face's anions are those down to 1.2 Å under its outer layer of cations.", "space_group_within_0.05_A": "P-1", "its_cut_leaves_two_like_faces": true, "the_crystal": {"coordination": 6.7, "bond_A": 2.156, "bader_charge_e": 2.69, "anions": ["8 O on 4 cations at 2.23 Å, -1.34 e"]}, "layers_of_cations_from_the_top": {"coordination": [5.9, 6.7, 6.7, 6.7, 5.9], "bond_A": [2.144, 2.154, 2.158, 2.154, 2.144], "bader_charge_e": [2.65, 2.69, 2.69, 2.69, 2.65]}, "spacings_between_them_A": [2.937, 2.956, 2.955, 2.936], "their_changes_from_the_crystal's_percent": [-0.7, -0.1, -0.1, -0.7], "each_face's_anions_and_any_foreign_ones_inside": {"top": ["1 NH3 on 1 cation at 2.35 Å, +0.07 e", "2 O on 2 cations at 2.08 Å, -1.32 e", "2 O on 3 cations at 2.19 Å, -1.34 e", "4 O on 4 cations at 2.23 Å, -1.34 e"], "bottom": ["1 NH3 on 1 cation at 2.35 Å, +0.07 e", "2 O on 2 cations at 2.08 Å, -1.32 e", "2 O on 3 cations at 2.19 Å, -1.34 e", "4 O on 4 cations at 2.23 Å, -1.34 e"]}, "cell_A": [[7.189, 0.0, 0.0], [3.595, 6.325, 0.0], [0.0, 0.0, 31.3]], "fractional_positions": {"H": "0.2947 0.2958 0.7771; 0.3125 0.5151 0.7761; 0.0829 0.5257 0.7616; 0.3428 0.1240 0.2383; 0.1134 0.1349 0.2235; 0.1311 0.3541 0.2229", "N": "0.2473 0.4349 0.7619; 0.1784 0.2147 0.2380", "O": "0.8617 0.6485 0.7218; 0.4466 0.6181 0.7139; 0.9790 0.0439 0.7131; 0.4627 0.0662 0.7084; 0.0990 0.3063 0.6703; 0.6241 0.2743 0.6693; 0.1225 0.7104 0.6621; 0.6282 0.7383 0.6563; 0.2487 0.9565 0.6248; 0.7796 0.9483 0.6210; 0.3172 0.3811 0.6143; 0.8056 0.3910 0.6139; 0.4399 0.6205 0.5753; 0.9504 0.6076 0.5751; 0.4673 0.0482 0.5666; 0.9750 0.0497 0.5658; 0.6085 0.2779 0.5286; 0.1119 0.2758 0.5284; 0.6490 0.7071 0.5187; 0.1430 0.7119 0.5185; 0.2822 0.9368 0.4813; 0.7762 0.9416 0.4812; 0.3132 0.3728 0.4715; 0.8164 0.3708 0.4713; 0.4501 0.5991 0.4341; 0.9577 0.6004 0.4333; 0.4752 0.0410 0.4247; 0.9852 0.0284 0.4246; 0.6195 0.2580 0.3860; 0.1083 0.2674 0.3856; 0.6457 0.7004 0.3788; 0.1759 0.6925 0.3751; 0.7968 0.9110 0.3436; 0.3025 0.9382 0.3378; 0.8017 0.3742 0.3306; 0.3262 0.3426 0.3296; 0.9625 0.5829 0.2915; 0.4467 0.6043 0.2868; 0.9787 0.0307 0.2858; 0.5631 0.0006 0.2781", "Zr": "0.2825 0.9225 0.6897; 0.7911 0.9167 0.6887; 0.3176 0.4081 0.6881; 0.7759 0.4578 0.6862; 0.1279 0.2506 0.5959; 0.1241 0.7522 0.5958; 0.6337 0.2459 0.5945; 0.6318 0.7483 0.5913; 0.4607 0.5751 0.5001; 0.4571 0.0787 0.5000; 0.9681 0.5698 0.4999; 0.9644 0.0735 0.4998; 0.7938 0.9002 0.4085; 0.7918 0.4027 0.4054; 0.3012 0.8966 0.4041; 0.2974 0.3982 0.4040; 0.6490 0.1918 0.3137; 0.1081 0.2403 0.3117; 0.6344 0.7322 0.3112; 0.1428 0.7266 0.3102"}}, "run_times": ["a crystal's r²SCAN+rVV10 relaxation in VASP, with steps from PET-MAD, 2 runs (12 atoms): 274 to 305 s each on 16 vCPUs (AMD EPYC).", "a search of the faces with the learned potential PET-MAD, 5 runs (60 to 68 atoms): 182 to 434 s each on 16 vCPUs (AMD EPYC, Intel Xeon).", "a film's r²SCAN+rVV10 relaxation in VASP, with steps from PET-MAD, 6 runs (60 to 68 atoms): 802 to 1,482 s each on 16 vCPUs (AMD EPYC, Intel Xeon).", "relaxations with the learned potential PET-MAD, 4 runs (60 to 68 atoms): 53 to 104 s each on 8 vCPUs (AMD EPYC, Intel Xeon).", "a film's single points in VASP, in r²SCAN+rVV10, r²SCAN, PBEsol and the LDA, with Bader's charges by critic2, 2 runs (60 to 68 atoms): 1,338 to 1,473 s each on 16 vCPUs (AMD EPYC).", "a film's one-shot HSE06 single point in VASP, after one in r²SCAN+rVV10 (68 atoms): 1,251 s on 32 vCPUs (AMD EPYC).", "a crystal's single points in VASP, in r²SCAN+rVV10, r²SCAN, PBEsol and the LDA, with Bader's charges by critic2 (12 atoms): 263 s on 8 vCPUs (AMD EPYC).", "a crystal's one-shot HSE06 single point in VASP, after one in r²SCAN+rVV10, 3 runs (12 atoms): 183 to 312 s each on 8 vCPUs (AMD EPYC).", "a crystal's single points in VASP, in r²SCAN+rVV10, r²SCAN, PBEsol and the LDA, with Bader's charges by critic2, 2 runs (12 atoms): 155 to 179 s each on 16 vCPUs (AMD EPYC).", "a film's one-shot HSE06 single point in VASP, after one in r²SCAN+rVV10 (60 atoms): 1,284 s on 16 vCPUs (AMD EPYC).", "a molecule's r²SCAN+rVV10 relaxation in VASP, and its single points in the other functionals (4 atoms): 344 s on 16 vCPUs (Intel Xeon)."]}